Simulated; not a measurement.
{"formula": "YCrOSe2", "space_group": "C2/m", "property": "magnetic moments under pressure", "method": {"name": "r²SCAN, from cells of slightly less and more volume with the shape and atoms relaxed, at 0 K", "program": "dft", "known_error": "In our tests of r²SCAN on three strongly magnetic metals, the net moment's fall with pressure was within 12% of the measured one in two of them, but three times too small in YFe₂, and in 29 crystals whose d ln m/d ln V was 1 or more, another meta-GGA found no magnetic order in half, and typically differed by a factor of two in the rest."}, "notes": ["The remaining notes are on the crystal's structure and ground state.", "r²SCAN can give a metal moments that are too large, or that the real one lacks, and can choose the wrong order."], "caution": "The crystal's structure or ground state is in some doubt; see the notes after the results.", "values": {"log_moment_slope_with_log_volume": 0.39, "hydrostatic_bulk_modulus_GPa": 100.0}, "structure": {"cell": {"a": 11.593, "b": 3.737, "c": 8.13, "beta": 91.82}, "sites": [["Y", "4i", 0.2283, 0, 0.3114], ["Cr", "2a", 0, 0, 0], ["Cr", "2d", 0, 0.5, 0.5], ["O", "4i", 0.3329, 0, 0.5584], ["Se", "4i", 0.0525, 0, 0.7018], ["Se", "4i", 0.3564, 0, 0.9637]], "relaxed_in": "r²SCAN", "starting_structure": "a calculated one, made by putting other elements into a structure from the Materials Project or the Crystallography Open Database and relaxing it with the learned potential PET-OMat"}, "ground_state": {"method": "r²SCAN", "program": "dft", "energy_above_hull_meV_per_atom": 36, "magnetic_order": "antiferromagnetic", "kind_of_order_is_decided_in_this_method": false}, "notes_on_the_results": {"notes": ["With 2% less and more volume (steps of 0.02 in ln V), and the shape and atoms relaxed, in the same magnetic order, the pressure changes by +2.11 and −1.89 GPa, which is a bulk modulus of 100 GPa. Each 1% of volume changes a by 0.36%, b by 0.27% and c by 0.38%, and the angles too.", "The integral of the spin density's size, which is 0.70 μB per atom, changes by −0.76% when squeezed and by +0.80% when stretched, so d ln m/d ln V is 0.39.", "The remaining notes are on the crystal's structure and ground state.", "The magnetic order is undecided, since the lowest states are too close to rank with confidence.", "The ground state's bands, in r²SCAN, touch or overlap only slightly, and that functional can close a real gap."]}, "run_times": {"this_property": ["r²SCAN relaxation in a fixed cell, 9 runs (20 atoms, 252 k-points, spin-polarised): from 40 s (2 steps) to 96 s (5 steps) on 16 vCPUs (AMD EPYC), summing to 11 min."]}}